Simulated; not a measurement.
{"title": "Selective deposition: Hf(NMe₂)₄ [tetrakis(dimethylamido)hafnium] on a layer of the inhibitor BuNH₂ [butylamine] on amorphous Si₃N₄ with 4.3 NH₂ and 4.3 NH per nm²", "layer": {"each_molecule_binds_by": "BuNH₂ → C₄H₁₁N*", "note": "The layer is taken as given here, whether or not it would form and last at a process's temperature."}, "notation": "A star marks what is bound to the surface, and an inhibitor's group is written as its formula in square brackets.", "series": [{"series": "Selective deposition: Hf(NMe₂)₄ [tetrakis(dimethylamido)hafnium] on a layer of BuNH₂ [butylamine] on each surface", "what_changes": "the surface"}, {"series": "Selective deposition: each precursor on a layer of BuNH₂ [butylamine] on amorphous Si₃N₄ with 4.3 NH₂ and 4.3 NH per nm²", "what_changes": "the precursor"}, {"series": "Selective deposition: Hf(NMe₂)₄ [tetrakis(dimethylamido)hafnium] on a layer of each inhibitor on amorphous Si₃N₄ with 4.3 NH₂ and 4.3 NH per nm²", "what_changes": "the inhibitor"}], "method": {"slab": "The slab was cut from a glass that learned NEP potentials quenched from the melt, and that r²SCAN+rVV10 relaxed to zero stress. Its lower part is held, and the cut bonds there are capped with H. The learned PET-MAD-S 1.6 annealed both the glass and the slab's top, and r²SCAN+rVV10 then chose among several forms. Learned potentials proposed the layer's packing. For this record DFT relaxed all but the 39 held atoms of the slab's 137 (Si₃₁C₈H₅₀N₄₈), in a periodic cell of 10.73 by 10.87 Å at 87° (1.16 nm²) that is 30 Å high. Those atoms and that height are the full layer's.", "dft": "Plane-wave PAW DFT, with a cutoff of 510 eV (around which the plane waves fade out), the Γ point alone, Gaussian smearing of 0.01 eV and a dipole correction. Each gas is one molecule in a box, at the same cutoff. Structures were converged on r²SCAN+rVV10's own forces, to 0.05 eV/Å, or at worst 0.1, unless a doubt says otherwise, by our optimiser, in which a learned potential only chooses the next point. Each energy is then a single point with a search for lower electronic states, magnetic ones included. The values in HSE06-D3(BJ), optB88-vdW, rev-vdW-DF2 and ωB97M-V are such single points on r²SCAN+rVV10's structures, and not those methods' own minima or saddles.", "search": "The structures were proposed by the potential PET-MAD (PET-MAD-S 1.6, learned from r²SCAN without spin), with D3(BJ) added. For binding, the whole precursor was dropped on the layer from up to 32 starts, and the lowest were briefly annealed with the layer. A reaction's own start counts as bound too, unless the potential's way in to it has a hump that would hinder it. A lower start behind such a hump is noted, or listed as a reaction if it binds by over 1.8 eV. Each search's energies count from the lowest, in DFT, of a few forms of the layer alone, among them any lower one that it had itself made. These reactions were searched, unless a note says otherwise: the sort that is fastest on the clean face and up to two others, at the roomiest places that the layer leaves, and the likeliest of a few sorts of attack on the inhibitor. For each, the precursor was lowered into the layer from up to 32 starts, held with its bonds half made, and annealed. The lowest structures were climbed to saddles, or scanned along those bonds. Where the top was low, the precursor was also drawn back out by stages, to look for a higher point on its way in. DFT then converged the best path's top and its products, but didn't follow the path between them. A saddle has a negative curvature in DFT along the reacting bonds, and may have soft unstable motions besides. Where none was reached, the top is a structure that springs held, without the springs' energy, which can lie above or below the true saddle. Where the way in has a top too, the values are for the one whose free energy at 500 K is estimated to be higher, and each rate takes whichever is higher by its own method and temperature. A second learned potential also annealed some of the best structures, and its structure is used where DFT found that clearly lower. A lower pose or path, or another reaction altogether, may exist.", "states": "All of these are r²SCAN+rVV10's, unless a key names another method. An atom's number is its place in the cell, and a bonded neighbour is any atom within about 1.3 times the sum of the covalent radii, which at a saddle can be a mere contact. Energies count from the surface before the step, with any arriving gas far away. A slab's gap and edges are those of the whole thin slab at its k-points, surface states and underside included, so they aren't the material's own. The dipole is the whole cell's, and is positive where its positive end is on top. The room above a site is the mean distance to the inhibitors' nearest heavy atom from points 1.5, 3 and 4.5 Å above it, each counted up to 6 Å. Positions are those of the precursor and the atoms that hold it, with the vacuum along +z.", "rates": "Rates are by transition-state theory, from each named method's energies on r²SCAN+rVV10's structures, with a value for each temperature. The spread is the range of the methods' logarithms. rev-vdW-DF2 and optB88-vdW are close kin, so their agreement shows little. Gases are ideal, with their translation, rigid rotation, symmetry number and spin. Calculated vibrations are r²SCAN+rVV10's harmonic ones, of the whole molecule and of the surface's light atoms that it engages. A small imaginary one counts as real, and any under 50 cm⁻¹ is raised to that. Estimated vibrations come from a rule of ours, which turns a gas's rigid motions into soft vibrations and is fitted to calculated ones, so their prefactors are only typical ones. On 919 calculated states, most of them outside that fit, it misses the free energy's thermal part by 12% on average (about 13-fold in a rate at 280 °C), and by far more with bulky ligands, so it's shifted to match a like calculated state where there is one. For a bulky precursor that is bonded or reacting on an insulator's layer, that shift instead comes from fits of ours to how tightly its structure is held, made on about 4,000 calculated states. With each face left out in turn, they miss those states' thermal part by 5% on average (about threefold in a rate at 250 °C). They're less sure in the most crowded states, and at a top that is no saddle. Every site is taken to cover 0.2 nm², to match the calculated one, to ignore its neighbours and to trap each molecule that strikes it while it's empty. Desorption follows from that by detailed balance. “At once” marks a constant over kT/h, about 10¹³ s⁻¹, where this theory fails and no spread is given. A reaction's rate is how fast an unreacted site is converted for good, if that were its only reaction. A product can fall back until its by-product leaves, or until a further step uses it up, which is assumed to take a second. Only the time that a site spends unreacted is counted, so a rate can exceed that step's. The rate includes the wait for a molecule, so it can't exceed the collisions, and methods that all reach that limit may still differ on the barrier. Tunnelling, other conformers and a weakly bound molecule's free gliding are left out, so the spread isn't the whole error. These are single steps on an ideal face, and not rates of growth."}, "known_errors": ["This method's transition states missed our check against measurements: r²SCAN+rVV10 put 18 of 19, mostly of small molecules on silicon and metals, lower against the gas than experiments do, and was off by 0.38 eV on average (76% of their mean size, or 3.7 decades in a rate at 250 °C), and rev-vdW-DF2 by 0.30 eV (59%). A second check judged r²SCAN+rVV10's mean errors by pass marks that we fixed beforehand. Its measurements are mostly of small molecules, and its desorptions mostly of weakly bound ones, near 200 K. The 55 free-energy barriers to desorption from metals were 22% off, mostly too high, which passes, but is no better than guessing one value for all (rev-vdW-DF2 was 30% off, mostly too low, and misses). Without Au and Ag r²SCAN+rVV10's error is 32%, which would miss. The 31 on bare oxides and graphite were 18% off, which passes (rev-vdW-DF2 was 29% off, and misses). The 20 prefactors of desorption were 1.5 decades off, mostly too high, which only just passes, but is no better than guessing one value for all. The 16 free-energy barriers to a first reaction on metals were 26% off, mostly too low, which misses (rev-vdW-DF2 was 26% off, mostly too low, and misses). The 14 free-energy barriers to a layer's decomposition on metals were 51% off, mostly too high, which misses, and is no better than guessing one value for all (rev-vdW-DF2 was 50% off, and misses). The worst was four times too high, in a perfect layer that left its fragments no free site, and 3 more layers gave no value. The 10 chances that a precursor reacts at a collision were 4.2 decades off, too high in 8, which misses, and is no better than guessing one value for all (rev-vdW-DF2 was 4.0 decades off, too high in 8, and misses). About half of those references are our estimates from the dose that saturates a face, whereas the calculation is for its best site. The 12 chances that H₂ or CH₄ reacts at a collision with a metal were 1.6 decades off, too high in 12, which passes (rev-vdW-DF2 was 1.0 decades off, too high in 10, and passes). The 43 full layers' densities were 27% off, which misses. On metals the outcome was right for 42 of 43 molecules that react on heating, and 18 of 27 that leave whole, which misses. Another 5 of its slowest cases hadn't ended. No rate was checked for a precursor of Mo, Ru or Hf, on a native oxide, or for any precursor on a layer.", "The layer is one packing in a small periodic cell, on an ideal slab, and a missing molecule repeats in every cell. A real layer has a range of gaps, and boundaries and dirt, and can spread aside to make room. A co-reactant can also change it, as by hydrolysing a silane's remaining ligands. So these numbers don't say whether a real film grows. No barrier in a layer has been checked against a measurement.", "Forty cases on layers were searched again, from another seed and with twice the effort. In r²SCAN+rVV10, 76 bound states moved by 0.06 eV on average (5% of the binding), and three were lower by 0.2 to 0.9 eV. 126 reactions' tops moved by 0.15 eV (13% of their mean distance from the gas's level): 12 were lower by 0.2 to 1.3 eV, and 14 higher by 0.2 to 1.0. So the fastest rate at 250 °C moved over a hundredfold on 17 of 75 faces. Both searches share their potentials and their rules for sites, and can miss the same path.", "Outside the rates, energies are electronic ones, extrapolated to no smearing, with no zero-point, thermal or entropy terms and no spin–orbit coupling. They hold for this slab and coverage, and the slab's size wasn't varied for this case.", "These are calculated steps on ideal slabs, and no forecast of whether or where a film grows, even where the methods agree. A rule that we built on such steps called 22 of 50 published cases of selective deposition rightly (44%), where always saying “no selectivity” gets 25.", "The Si₃N₄ slab isn't in its lowest form. The values here count from the slab as it was prepared, unless they say otherwise."], "doubts": ["This is one patch of 1.2 nm² of one glass, whose sites differ from each other and from other patches'. Its top has tetrahedra that share an edge, which may be unusually reactive."], "on_the_full_layer": {"the_layer_alone": {"room_above_the_roomiest_site_Å": 4.1, "gap_eV": {"r²SCAN+rVV10": 3.46, "HSE06-D3(BJ)": 3.87}, "band_edges_from_the_vacuum_eV": {"r²SCAN+rVV10": {"highest_filled": -3.92, "lowest_empty": -0.46}, "HSE06-D3(BJ)": {"highest_filled": -4.53, "lowest_empty": -0.66}}, "dipole_e_Å": 0.92}, "binding": {"value": {"quantity": "adsorption energy of the whole precursor, which is negative where it binds", "eV": {"r²SCAN+rVV10": -1.21, "HSE06-D3(BJ)": -1.21, "optB88-vdW": -1.4, "rev-vdW-DF2": -0.9, "ωB97M-V": -1.45}, "agreement": "The slab's 5 methods with dispersion agree on the sign, and span 0.55 eV, or 45% of r²SCAN+rVV10's value."}, "held_by": "bonding of its Hf to the face's N and hydrogen bonding of its N to the face's H", "shortest_distances_Å": {"its N to the face's H": 2.31, "its Hf to the face's N": 2.61}, "height_of_its_Hf_above_the_undisturbed_layer's_highest_heavy_atom_Å": -2.2, "bader_charge_of_the_bound_molecule_e": -0.06, "notes_on_the_results": {"doubts": ["The search met a form of the layer that lies 0.35 eV below the one that it was given, and its energies count from that."]}}, "reactions": [{"sort": "exchange of its NMe₂ with the face's N–H", "equation": "N–H* + Hf(NMe₂)₄ → N–Hf(NMe₂)₃* + HNMe₂", "outcome": "DFT converged a saddle, which in the learned potential leads from the whole precursor to the products. On the way in between the inhibitors, the potential found no hump that lay above both its own top of the reaction and a level 1.1 eV under the gas.", "values": [{"quantity": "energy of the saddle, from the layer and the gas apart", "eV": {"r²SCAN+rVV10": -0.8, "HSE06-D3(BJ)": -0.78, "optB88-vdW": -0.94, "rev-vdW-DF2": -0.48, "ωB97M-V": -0.95}, "agreement": "The slab's 5 methods with dispersion agree on the sign, and span 0.47 eV, or 59% of r²SCAN+rVV10's value."}, {"quantity": "barrier, from the bound precursor to the saddle", "eV": {"r²SCAN+rVV10": 0.41, "HSE06-D3(BJ)": 0.43, "optB88-vdW": 0.46, "rev-vdW-DF2": 0.42, "ωB97M-V": 0.49}, "agreement": "The slab's 5 methods with dispersion span 0.08 eV, or 20% of r²SCAN+rVV10's value."}, {"quantity": "that top less the same reaction's on the clean face, each from its own reactants apart, in its own cell and at its own best site, which needn't be the same one", "eV": {"r²SCAN+rVV10": 0.11, "HSE06-D3(BJ)": 0.15, "optB88-vdW": 0.0, "rev-vdW-DF2": 0.16, "ωB97M-V": 0.03}, "agreement": "The slab's 5 methods with dispersion span 0.16 eV, or 145% of r²SCAN+rVV10's value."}, {"quantity": "reaction energy with all the products on the surface, from the layer and the gas apart", "eV": {"r²SCAN+rVV10": -1.45, "HSE06-D3(BJ)": -1.48, "optB88-vdW": -1.61, "rev-vdW-DF2": -1.12, "ωB97M-V": -1.77}, "agreement": "The slab's 5 methods with dispersion agree on the sign, and span 0.65 eV, or 45% of r²SCAN+rVV10's value."}, {"quantity": "reaction energy with its last product in the gas, from the layer and the gas apart", "eV": {"r²SCAN+rVV10": -1.01, "HSE06-D3(BJ)": -1.18, "optB88-vdW": -1.19, "rev-vdW-DF2": -0.84, "ωB97M-V": -1.21}, "agreement": "The slab's 5 methods with dispersion agree on the sign, and span 0.37 eV, or 37% of r²SCAN+rVV10's value."}], "states": [{"state": "the reaction's top", "energy_eV": -0.8, "lengths_Å": {"H99–N149": 1.31, "Hf138–N97": 2.44, "N97–H99": 1.3, "Hf138–N149": 2.28}, "height_of_its_Hf_above_the_undisturbed_layer's_highest_heavy_atom_Å": -2.4, "bonded_neighbours_Å": {"N97": "H98 1.02, H99 1.30, Si63 1.74, Hf138 2.44", "H99": "N97 1.30, N149 1.31, Hf138 2.26", "Hf138": "N158 2.08, N167 2.08, N140 2.09, N149 2.28, N97 2.44, N103 2.58, H99 2.26", "N149": "H99 1.31, C148 1.45, C150 1.45, Hf138 2.28"}, "bader_charges_e": {"N97": -1.74, "H99": 0.48, "Hf138": 2.48, "N149": -1.22}, "gap_eV": {"r²SCAN+rVV10": 3.73, "HSE06-D3(BJ)": 4.23}, "dipole_e_Å": 0.5}, {"state": "the products on the surface", "energy_eV": -1.45, "lengths_Å": {"H99–N149": 1.02, "Hf138–N97": 2.18, "N97–H99": 2.51, "Hf138–N149": 2.4}, "height_of_its_Hf_above_the_undisturbed_layer's_highest_heavy_atom_Å": -2.5, "bonded_neighbours_Å": {"N97": "H98 1.02, Si63 1.72, Hf138 2.18", "H99": "N149 1.02", "Hf138": "N158 2.10, N140 2.11, N167 2.11, N97 2.18, N149 2.40, N103 2.70", "N149": "H99 1.02, C150 1.47, C148 1.48, Hf138 2.40"}, "bader_charges_e": {"N97": -1.81, "H99": 0.42, "Hf138": 2.5, "N149": -1.11}, "gap_eV": {"r²SCAN+rVV10": 3.58, "HSE06-D3(BJ)": 4.05}, "dipole_e_Å": 0.52}, {"state": "the surface without what leaves", "energy_eV": -1.01, "lengths_Å": {"Hf138–N97": 2.11}, "height_of_its_Hf_above_the_undisturbed_layer's_highest_heavy_atom_Å": -2.7, "bonded_neighbours_Å": {"N97": "H98 1.02, Si63 1.72, Hf138 2.11", "Hf138": "N167 2.03, N158 2.08, N140 2.11, N97 2.11, N103 2.46"}, "bader_charges_e": {"N97": -1.8, "Hf138": 2.47}, "gap_eV": {"r²SCAN+rVV10": 3.55, "HSE06-D3(BJ)": 4.13}, "dipole_e_Å": 0.62}], "positions_Å": {"the reaction's top": "Si63 1.43 4.21 12.43; N97 1.29 4.75 14.07; H98 1.21 5.76 14.13; H99 2.29 4.27 14.74; N103 0.80 1.79 14.93; Hf138 0.69 3.97 16.31; C139 -2.42 3.60 16.86; N140 -1.11 3.00 16.73; C141 -1.16 1.65 17.24; H142 -3.20 3.00 16.35; H143 -2.73 3.70 17.91; H144 -2.46 4.59 16.40; H145 -1.64 1.61 18.23; H146 -0.16 1.23 17.36; H147 -1.73 0.96 16.59; C148 3.81 4.98 16.06; N149 2.92 3.87 15.82; C150 3.58 2.57 15.86; H151 4.58 5.08 15.27; H152 3.22 5.90 16.08; H153 4.34 4.92 17.02; H154 3.52 2.08 14.88; H155 3.14 1.91 16.61; H156 4.65 2.68 16.10; C157 -1.01 6.54 15.86; N158 0.06 5.92 16.63; C159 0.21 6.63 17.89; H160 -1.13 6.05 14.89; H161 -0.83 7.60 15.68; H162 -1.97 6.48 16.40; H163 1.07 6.27 18.44; H164 0.34 7.71 17.71; H165 -0.68 6.52 18.53; C166 0.36 3.65 19.35; N167 1.33 3.65 18.26; C168 2.64 3.70 18.87; H169 -0.66 3.72 18.97; H170 0.44 2.73 19.96; H171 0.53 4.50 20.03; H172 3.43 3.47 18.15; H173 2.86 4.69 19.31; H174 2.72 2.97 19.69"}, "notes_on_the_results": {"doubts": ["The search met a form of the layer that lies 0.35 eV below the one that it was given, and its energies count from that."]}}, {"sort": "an attack at the inhibitor's own N–H", "equation": "[C₄H₁₀N]H* + Hf(NMe₂)₄ → [C₄H₁₀N]Hf(NMe₂)₃* + HNMe₂", "outcome": "DFT converged a saddle. On the way in between the inhibitors, the potential found no hump that lay above both its own top of the reaction and a level 1.1 eV under the gas.", "doubts": ["Some of these results are doubtful; see the notes after them."], "values": [{"quantity": "energy of the saddle, from the layer and the gas apart", "eV": {"r²SCAN+rVV10": -0.37, "HSE06-D3(BJ)": -0.35, "optB88-vdW": -0.57, "rev-vdW-DF2": -0.19, "ωB97M-V": -0.44}, "agreement": "The slab's 5 methods with dispersion agree on the sign, and span 0.38 eV, or 103% of r²SCAN+rVV10's value."}, {"quantity": "barrier, from the bound precursor to the saddle", "eV": {"r²SCAN+rVV10": 0.83, "HSE06-D3(BJ)": 0.86, "optB88-vdW": 0.83, "rev-vdW-DF2": 0.72, "ωB97M-V": 1.01}, "agreement": "The slab's 5 methods with dispersion span 0.29 eV, or 35% of r²SCAN+rVV10's value."}, {"quantity": "reaction energy with all the products on the surface, from the layer and the gas apart", "eV": {"r²SCAN+rVV10": -1.39, "HSE06-D3(BJ)": -1.39, "optB88-vdW": -1.58, "rev-vdW-DF2": -1.15, "ωB97M-V": -1.6}, "agreement": "The slab's 5 methods with dispersion agree on the sign, and span 0.45 eV, or 32% of r²SCAN+rVV10's value."}, {"quantity": "reaction energy with its last product in the gas, from the layer and the gas apart", "eV": {"r²SCAN+rVV10": -0.96, "HSE06-D3(BJ)": -1.07, "optB88-vdW": -1.08, "rev-vdW-DF2": -0.74, "ωB97M-V": -1.19}, "agreement": "The slab's 5 methods with dispersion agree on the sign, and span 0.45 eV, or 47% of r²SCAN+rVV10's value."}], "states": [{"state": "the reaction's top", "energy_eV": -0.37, "lengths_Å": {"H120–N140": 1.33, "Hf138–N110": 2.28, "N110–H120": 1.28, "Hf138–N140": 2.32}, "height_of_its_Hf_above_the_undisturbed_layer's_highest_heavy_atom_Å": -0.2, "bonded_neighbours_Å": {"N110": "H121 1.02, H120 1.28, C109 1.47, Hf138 2.28", "H120": "N110 1.28, N140 1.33, Hf138 2.27", "Hf138": "N149 2.03, N167 2.03, N158 2.08, N110 2.28, N140 2.32, H120 2.27", "N140": "H120 1.33, C139 1.45, C141 1.45, Hf138 2.32"}, "bader_charges_e": {"N110": -1.26, "H120": 0.47, "Hf138": 2.46, "N140": -1.24}, "gap_eV": {"r²SCAN+rVV10": 3.76, "HSE06-D3(BJ)": 4.3}, "dipole_e_Å": 0.43}, {"state": "the products on the surface", "energy_eV": -1.39, "lengths_Å": {"H120–N140": 1.03, "Hf138–N110": 2.06, "N110–H120": 2.62, "Hf138–N140": 2.53}, "height_of_its_Hf_above_the_undisturbed_layer's_highest_heavy_atom_Å": -0.6, "bonded_neighbours_Å": {"N110": "H121 1.02, C109 1.45, Hf138 2.06", "H120": "N140 1.03", "Hf138": "N110 2.06, N149 2.06, N158 2.08, N167 2.08, N140 2.53", "N140": "H120 1.03, C141 1.47, C139 1.47, Hf138 2.53"}, "bader_charges_e": {"N110": -1.3, "H120": 0.43, "Hf138": 2.46, "N140": -1.12}, "gap_eV": {"r²SCAN+rVV10": 3.29, "HSE06-D3(BJ)": 4.03}, "dipole_e_Å": 0.09}, {"state": "the surface without what leaves", "energy_eV": -0.96, "lengths_Å": {"Hf138–N110": 2.06}, "height_of_its_Hf_above_the_undisturbed_layer's_highest_heavy_atom_Å": -2.1, "bonded_neighbours_Å": {"N110": "H121 1.02, C109 1.45, Hf138 2.06", "Hf138": "N158 2.05, N110 2.06, N149 2.07, N167 2.09, N72 2.51"}, "bader_charges_e": {"N110": -1.3, "Hf138": 2.47}, "gap_eV": {"r²SCAN+rVV10": 3.58, "HSE06-D3(BJ)": 4.22}, "dipole_e_Å": 0.22}], "notes_on_the_results": {"doubts": ["Its saddle wasn't followed down to the reactants and the products.", "Bonds that the equation doesn't show have changed in the reaction's top (Si69–N110 parted), and its energy includes that.", "Bonds that the equation doesn't show have changed in the products on the surface (Si69–N110 parted), and its energy includes that.", "Bonds that the equation doesn't show have changed in the surface without what leaves (Si69–N110 parted), and its energy includes that."]}}], "not_searched": ["The clean face's reaction Hf(NMe₂)₄ → HfC₈H₂₄N₄*, with new covalent bonds, with further changes of bonds wasn't searched here."], "rates": {"celsius": [150, 250, 350], "gas_pressure_Pa": 10, "log10_collisions_with_a_site_per_second": [4.1, 4.1, 4.0], "the_whole_molecule": {"vibrations": "estimated", "entropy_of_adsorption_J_per_mol_K_at_250_C_and_1_bar": -303, "desorption": {"log10_prefactor_per_second_at_250_C": 23.7, "arrhenius_activation_energy_eV_at_250_C": {"r²SCAN+rVV10": 1.13, "optB88-vdW": 1.33, "HSE06-D3(BJ)": 1.14, "ωB97M-V": 1.38}, "log10_rate_constant_per_second": {"r²SCAN+rVV10": [10.2, 12.8, "at once"], "rev-vdW-DF2": ["at once", "at once", "at once"], "optB88-vdW": [7.9, 10.9, 12.9], "HSE06-D3(BJ)": [10.1, 12.7, "at once"], "ωB97M-V": [7.3, 10.4, 12.5]}}, "log10_share_of_sites_taken_if_it_did_not_react": {"r²SCAN+rVV10": [-6.0, -8.7, -10.5], "rev-vdW-DF2": [-9.7, -11.6, -12.9], "optB88-vdW": [-3.7, -6.8, -8.9], "HSE06-D3(BJ)": [-6.0, -8.6, -10.4], "ωB97M-V": [-3.1, -6.3, -8.5], "spread": [6.6, 5.3, 4.4]}}, "reactions": [{"equation": "N–H* + Hf(NMe₂)₄ → N–Hf(NMe₂)₃* + HNMe₂", "vibrations": "calculated and estimated", "over_its_transition_state_from_the_bound_molecule": {"log10_prefactor_per_second_at_250_C": 12.8, "arrhenius_activation_energy_eV_at_250_C": {"r²SCAN+rVV10": 0.38, "rev-vdW-DF2": 0.39, "optB88-vdW": 0.43, "HSE06-D3(BJ)": 0.39, "ωB97M-V": 0.46}, "log10_rate_constant_per_second": {"r²SCAN+rVV10": [8.3, 9.1, 9.7], "rev-vdW-DF2": [8.1, 9.0, 9.6], "optB88-vdW": [7.6, 8.6, 9.3], "HSE06-D3(BJ)": [8.1, 9.0, 9.6], "ωB97M-V": [7.3, 8.3, 9.0], "spread": [1.0, 0.8, 0.7]}}, "log10_reverse_rate_constant_per_second": {"r²SCAN+rVV10": [7.4, 8.6, 9.4], "rev-vdW-DF2": [7.5, 8.7, 9.6], "optB88-vdW": [7.1, 8.4, 9.3], "HSE06-D3(BJ)": [6.8, 8.2, 9.1], "ωB97M-V": [5.5, 7.1, 8.2], "spread": [2.0, 1.6, 1.4]}, "desorption_of_its_by_product": "at once", "log10_chance_that_a_colliding_molecule_reacts_before_it_leaves": {"r²SCAN+rVV10": [-1.9, -3.6, -4.8], "rev-vdW-DF2": [-5.7, -6.7, -7.4], "optB88-vdW": [-0.4, -2.3, -3.6], "HSE06-D3(BJ)": [-2.0, -3.8, -4.9], "ωB97M-V": [-0.3, -2.1, -3.5], "spread": [5.4, 4.6, 3.9]}, "log10_rate_per_site_per_second_if_it_were_the_only_reaction": {"r²SCAN+rVV10": [2.2, 0.4, -0.7], "rev-vdW-DF2": [-1.5, -2.6, -3.3], "optB88-vdW": [3.7, 1.8, 0.4], "HSE06-D3(BJ)": [2.1, 0.3, -0.8], "ωB97M-V": [3.8, 2.0, 0.5], "spread": [5.3, 4.6, 3.8]}}, {"equation": "[C₄H₁₀N]H* + Hf(NMe₂)₄ → [C₄H₁₀N]Hf(NMe₂)₃* + HNMe₂, where the inhibitor's group is in square brackets", "vibrations": "estimated", "over_its_transition_state_from_the_bound_molecule": {"log10_prefactor_per_second_at_250_C": 15.7, "log10_rate_constant_per_second": {"r²SCAN+rVV10": [6.1, 7.9, 9.1], "rev-vdW-DF2": [7.4, 9.0, 10.1], "optB88-vdW": [6.1, 7.9, 9.1], "HSE06-D3(BJ)": [5.8, 7.6, 8.9], "ωB97M-V": [4.0, 6.2, 7.7], "spread": [3.4, 2.8, 2.4]}}, "log10_rate_per_site_per_second_if_it_were_the_only_reaction": {"r²SCAN+rVV10": [0.0, -0.8, -1.3], "rev-vdW-DF2": [-2.2, -2.6, -2.9], "optB88-vdW": [2.3, 1.1, 0.2], "HSE06-D3(BJ)": [-0.2, -1.0, -1.5], "ωB97M-V": [0.8, -0.2, -0.8], "spread": [4.5, 3.7, 3.1]}}]}}, "on_the_layer_with_one_molecule_missing": {"the_layer_alone": {"room_above_the_roomiest_site_Å": 5.8, "gap_eV": {"r²SCAN+rVV10": 3.77, "HSE06-D3(BJ)": 4.3}, "band_edges_from_the_vacuum_eV": {"r²SCAN+rVV10": {"highest_filled": -4.36, "lowest_empty": -0.59}, "HSE06-D3(BJ)": {"highest_filled": -4.96, "lowest_empty": -0.66}}, "dipole_e_Å": 0.59}, "binding": {"value": {"quantity": "adsorption energy of the whole precursor, which is negative where it binds", "eV": {"r²SCAN+rVV10": -1.53, "HSE06-D3(BJ)": -1.53, "optB88-vdW": -1.64, "rev-vdW-DF2": -1.19, "ωB97M-V": -1.79}, "agreement": "The slab's 5 methods with dispersion agree on the sign, and span 0.60 eV, or 39% of r²SCAN+rVV10's value."}, "held_by": "bonding of its Hf to the face's N and hydrogen bonding of its N to the face's H", "shortest_distances_Å": {"its N to the face's H": 2.03, "its Hf to the face's N": 2.39}, "height_of_its_Hf_above_the_undisturbed_layer's_highest_heavy_atom_Å": -1.2, "bader_charge_of_the_bound_molecule_e": -0.07}, "reactions": [{"sort": "exchange of its NMe₂ with the face's N–H", "equation": "N–H* + Hf(NMe₂)₄ → N–Hf(NMe₂)₃* + HNMe₂"}, {"sort": "an attack at the inhibitor's own N–H", "equation": "[C₄H₁₀N]H* + Hf(NMe₂)₄ → [C₄H₁₀N]Hf(NMe₂)₃* + HNMe₂", "outcome": "DFT converged a saddle, which in the learned potential leads from the whole precursor to the products. On the way in between the inhibitors, the potential found no hump that lay above both its own top of the reaction and a level 1.1 eV under the gas.", "values": [{"quantity": "energy of the saddle, from the layer and the gas apart", "eV": {"r²SCAN+rVV10": -0.67, "HSE06-D3(BJ)": -0.66, "optB88-vdW": -0.83, "rev-vdW-DF2": -0.49, "ωB97M-V": -0.67}, "agreement": "The slab's 5 methods with dispersion agree on the sign, and span 0.34 eV, or 51% of r²SCAN+rVV10's value."}, {"quantity": "barrier, from the bound precursor to the saddle", "eV": {"r²SCAN+rVV10": 0.86, "HSE06-D3(BJ)": 0.87, "optB88-vdW": 0.81, "rev-vdW-DF2": 0.7, "ωB97M-V": 1.12}, "agreement": "The slab's 5 methods with dispersion span 0.42 eV, or 49% of r²SCAN+rVV10's value."}, {"quantity": "reaction energy with all the products on the surface, from the layer and the gas apart", "eV": {"r²SCAN+rVV10": -1.51, "HSE06-D3(BJ)": -1.51, "optB88-vdW": -1.62, "rev-vdW-DF2": -1.22, "ωB97M-V": -1.69}, "agreement": "The slab's 5 methods with dispersion agree on the sign, and span 0.47 eV, or 31% of r²SCAN+rVV10's value."}, {"quantity": "reaction energy with its last product in the gas, from the layer and the gas apart", "eV": {"r²SCAN+rVV10": -0.03, "HSE06-D3(BJ)": -0.16, "optB88-vdW": -0.16, "rev-vdW-DF2": 0.1, "ωB97M-V": -0.17}, "agreement": "The slab's 5 methods with dispersion disagree on the sign, and span 0.27 eV."}], "states": [{"state": "the reaction's top", "energy_eV": -0.67, "lengths_Å": {"H121–N124": 1.32, "Hf122–N110": 3.75, "N110–H121": 1.3, "Hf122–N124": 2.18}, "height_of_its_Hf_above_the_undisturbed_layer's_highest_heavy_atom_Å": 0.7, "bonded_neighbours_Å": {"N110": "H120 1.02, H121 1.30, C109 1.49, Si62 1.82", "H121": "N110 1.30, N124 1.32", "Hf122": "N133 2.01, N142 2.01, N151 2.01, N124 2.18", "N124": "H121 1.32, C123 1.47, C125 1.48, Hf122 2.18"}, "bader_charges_e": {"N110": -1.43, "H121": 0.49, "Hf122": 2.39, "N124": -1.24}, "gap_eV": {"r²SCAN+rVV10": 3.07, "HSE06-D3(BJ)": 3.43}, "dipole_e_Å": 1.14}, {"state": "the products on the surface", "energy_eV": -1.51, "lengths_Å": {"H121–N124": 1.04, "Hf122–N110": 2.37, "N110–H121": 2.53, "Hf122–N124": 2.43}, "height_of_its_Hf_above_the_undisturbed_layer's_highest_heavy_atom_Å": -0.3, "bonded_neighbours_Å": {"N110": "H120 1.02, C109 1.50, Si62 1.84, Hf122 2.37", "H121": "N124 1.04", "Hf122": "N151 2.04, N133 2.05, N142 2.05, N110 2.37, N124 2.43, H118 2.28, C109 2.76", "N124": "H121 1.04, C125 1.47, C123 1.48, Hf122 2.43"}, "bader_charges_e": {"N110": -1.5, "H121": 0.44, "Hf122": 2.44, "N124": -1.16}, "gap_eV": {"r²SCAN+rVV10": 3.4, "HSE06-D3(BJ)": 4.05}, "dipole_e_Å": 0.73}, {"state": "the surface without what leaves", "energy_eV": -0.03, "lengths_Å": {"Hf122–N110": 2.24}, "height_of_its_Hf_above_the_undisturbed_layer's_highest_heavy_atom_Å": -0.6, "bonded_neighbours_Å": {"N110": "H120 1.03, C109 1.53, Si62 1.86, Hf122 2.24", "Hf122": "N142 2.00, N151 2.02, N133 2.02, N110 2.24"}, "bader_charges_e": {"N110": -1.49, "Hf122": 2.42}, "gap_eV": {"r²SCAN+rVV10": 2.82, "HSE06-D3(BJ)": 3.82}, "dipole_e_Å": 0.82}]}], "not_searched": ["The clean face's reaction Hf(NMe₂)₄ → HfC₈H₂₄N₄*, with new covalent bonds, with further changes of bonds wasn't searched here."], "rates": {"celsius": [150, 250, 350], "gas_pressure_Pa": 10, "log10_collisions_with_a_site_per_second": [4.1, 4.1, 4.0], "the_whole_molecule": {"vibrations": "estimated", "entropy_of_adsorption_J_per_mol_K_at_250_C_and_1_bar": -296, "desorption": {"log10_prefactor_per_second_at_250_C": 23.3, "arrhenius_activation_energy_eV_at_250_C": {"r²SCAN+rVV10": 1.45, "rev-vdW-DF2": 1.12, "optB88-vdW": 1.57, "HSE06-D3(BJ)": 1.46, "ωB97M-V": 1.71}, "log10_rate_constant_per_second": {"r²SCAN+rVV10": [6.0, 9.3, 11.6], "rev-vdW-DF2": [10.0, 12.6, "at once"], "optB88-vdW": [4.7, 8.2, 10.6], "HSE06-D3(BJ)": [6.0, 9.3, 11.5], "ωB97M-V": [2.9, 6.8, 9.5], "spread": [7.1, 5.8, null]}}, "log10_share_of_sites_taken_if_it_did_not_react": {"r²SCAN+rVV10": [-1.9, -5.2, -7.5], "rev-vdW-DF2": [-5.9, -8.5, -10.2], "optB88-vdW": [-0.6, -4.2, -6.6], "HSE06-D3(BJ)": [-1.8, -5.2, -7.5], "ωB97M-V": [0.0, -2.7, -5.4], "spread": [5.9, 5.8, 4.8]}}, "reactions": [{"equation": "N–H* + Hf(NMe₂)₄ → N–Hf(NMe₂)₃* + HNMe₂"}, {"equation": "[C₄H₁₀N]H* + Hf(NMe₂)₄ → [C₄H₁₀N]Hf(NMe₂)₃* + HNMe₂, where the inhibitor's group is in square brackets", "vibrations": "estimated", "over_its_transition_state_from_the_bound_molecule": {"log10_prefactor_per_second_at_250_C": 15.3, "log10_rate_constant_per_second": {"r²SCAN+rVV10": [5.4, 7.3, 8.6], "rev-vdW-DF2": [7.3, 8.8, 9.9], "optB88-vdW": [6.0, 7.8, 9.0], "HSE06-D3(BJ)": [5.3, 7.2, 8.5], "ωB97M-V": [2.3, 4.8, 6.5], "spread": [5.0, 4.0, 3.4]}}, "log10_rate_per_site_per_second_if_it_were_the_only_reaction": {"r²SCAN+rVV10": [-0.1, -0.2, -0.2], "rev-vdW-DF2": [-1.6, -1.4, -1.2], "optB88-vdW": [1.3, 1.1, 0.9], "HSE06-D3(BJ)": [1.4, 1.0, 0.6], "ωB97M-V": [0.3, 1.2, 0.7], "spread": [3.0, 2.6, 2.1]}}]}}, "run_times": ["annealing of the layer with the learned potential PET-MAD and D3(BJ), 2 runs (121 to 137 atoms): 511 to 518 s each on 16 vCPUs (AMD EPYC).", "search for the precursor's poses on the layer with the learned potential PET-MAD and D3(BJ), 2 runs (158 to 174 atoms): 528 to 631 s each on 16 vCPUs (AMD EPYC, Intel Xeon).", "search for the precursor's reaction in the layer with the learned potential PET-MAD and D3(BJ), 4 runs (158 to 174 atoms): 1,661 to 3,216 s each on 16 vCPUs (AMD EPYC, Intel Xeon).", "r²SCAN+rVV10 relaxation of a molecule in the DFT code, with the learned potential PET-MAD choosing the steps (37 atoms): 169 s on 16 vCPUs (AMD EPYC).", "r²SCAN+rVV10 single point of a molecule in the DFT code, with a search for lower electronic states (37 atoms): 47 s on 16 vCPUs (AMD EPYC).", "r²SCAN+rVV10 relaxation, with the learned potential PET-MAD choosing the steps, 19 runs (121 to 174 atoms): 16 to 302 s each on 16 vCPUs (AMD EPYC, Intel Xeon).", "anneals by molecular dynamics, and relaxations with a learned potential, and not DFT, 6 runs (158 to 174 atoms): 60 to 188 s each on one shared H100.", "r²SCAN+rVV10 single point, with a search for lower electronic states, 17 runs (121 to 174 atoms): 42 to 372 s each on 16 vCPUs (AMD EPYC, Intel Xeon).", "r²SCAN+rVV10 search for a saddle in the DFT code, with the learned potential PET-MAD choosing the steps, 6 runs (158 to 174 atoms): 54 to 169 s each on 16 vCPUs (AMD EPYC, Intel Xeon).", "r²SCAN+rVV10 relaxation of a molecule in the DFT code, with the learned potential PET-MAD choosing the steps (10 atoms): 28 s on 8 vCPUs (AMD EPYC).", "r²SCAN+rVV10 single point of a molecule in the DFT code, with a search for lower electronic states (10 atoms): 24 s on 8 vCPUs (AMD EPYC).", "rev-vdW-DF2 single point, with a search for lower electronic states, 3 runs (121 to 137 atoms): 28 to 91 s each on 16 vCPUs (AMD EPYC, Intel Xeon).", "optB88-vdW single point, with a search for lower electronic states, 3 runs (121 to 137 atoms): 32 to 128 s each on 16 vCPUs (AMD EPYC, Intel Xeon).", "HSE06-D3(BJ) single point, with a search for lower electronic states, 2 runs (121 to 137 atoms): 120 to 147 s each on 16 vCPUs (AMD EPYC).", "ωB97M-V single point, with a search for lower electronic states, 2 runs (137 atoms): 22 to 24 s each on one H100.", "HSE06-D3(BJ) single point, with a search for lower electronic states (137 atoms): 14 s on one H100.", "rev-vdW-DF2 single point of a molecule in the DFT code, with a search for lower electronic states (37 atoms): 23 s on 16 vCPUs (AMD EPYC).", "optB88-vdW single point of a molecule in the DFT code, with a search for lower electronic states (37 atoms): 24 s on 16 vCPUs (AMD EPYC).", "HSE06-D3(BJ) single point of a molecule in the DFT code, with a search for lower electronic states (37 atoms): 11 s on one H200.", "ωB97M-V single point of a molecule in the DFT code, with a search for lower electronic states (37 atoms): 20 s on one H200.", "rev-vdW-DF2 single point of a molecule in the DFT code, with a search for lower electronic states (10 atoms): 25 s on 8 vCPUs (Intel Xeon).", "optB88-vdW single point of a molecule in the DFT code, with a search for lower electronic states (10 atoms): 25 s on 8 vCPUs (Intel Xeon).", "HSE06-D3(BJ) single point of a molecule in the DFT code, with a search for lower electronic states (10 atoms): 35 s on 8 vCPUs (AMD EPYC).", "ωB97M-V single point of a molecule in the DFT code, with a search for lower electronic states (10 atoms): 65 s on 8 vCPUs (AMD EPYC).", "rev-vdW-DF2 single points on 7 structures in the DFT code, with a search for lower electronic states, 2 runs (158 to 174 atoms): 253 to 931 s each on 16 vCPUs (AMD EPYC, Intel Xeon).", "optB88-vdW single points on 7 structures in the DFT code, with a search for lower electronic states, 2 runs (158 to 174 atoms): 505 to 817 s each on 16 vCPUs (Intel Xeon).", "HSE06-D3(BJ) single points on 7 structures in the DFT code, with a search for lower electronic states (174 atoms): 91 s on one H100.", "ωB97M-V single points on 7 structures in the DFT code, with a search for lower electronic states (174 atoms): 223 s on one H100.", "r²SCAN+rVV10 force constants by finite differences in the DFT code, 11 runs (37 to 174 atoms): 266 to 2,818 s each on 16 vCPUs (AMD EPYC, Intel Xeon).", "ωB97M-V single point, with a search for lower electronic states (121 atoms): 383 s on 16 vCPUs (AMD EPYC).", "HSE06-D3(BJ) single points on 7 structures in the DFT code, with a search for lower electronic states (158 atoms): 1,169 s on 16 vCPUs (AMD EPYC).", "ωB97M-V single points on 7 structures in the DFT code, with a search for lower electronic states (158 atoms): 4,681 s on 16 vCPUs (AMD EPYC)."]}